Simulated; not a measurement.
{"formula": "Li8N2Te", "space_group": "I4_1md", "property": "point defect", "of": {"defect": "interstitial Li"}, "method": {"name": "HSE06 supercell at one k-point, with the atoms held where r²SCAN left them after a search in PBEsol, and corrected for its size", "program": "VASP 6.6.1, with our DFT code for the band gap and the permittivities, and pydefect 0.10.1 for the correction"}, "notes": ["Charges from +1 to −1 were calculated, in a supercell of 88 atoms whose images lie 10.1 Å apart. There, at one mean-value k-point, away from Γ, VASP relaxed nine defect structures with PBEsol, and then, with r²SCAN, the best at each charge that the defect held. A relaxation stops, often at its first step in the second functional, once it is predicted to gain under 4 meV more in the first or 8 meV in the second, and that gain is counted. One that runs out of steps may have up to 50 meV left. The size correction (after Kumagai and Oba) uses a static permittivity of 14.9 to 15.2 by axis.", "Each charge's spin was chosen at a k-point that splits degenerate levels, and in PBEsol unless another came close there, so a higher one may be the true one. Only its likeliest places were calculated, so a lower one may have been missed. Only the nearest neighbours are listed, so longer bonds may be left out.", "The remaining notes are on the crystal's structure and ground state.", "The gap in r²SCAN is typically 20 to 30% too narrow, by our tests."], "caution": "Some of these results are doubtful; see the notes after them.", "structure": {"cell": {"a": 7.167, "c": 10.191}, "sites": [["Li", "4a", 0, 0, 0], ["Li", "4a", 0, 0, 0.4178], ["Li", "8b", 0, 0.1542, 0.1845], ["Li", "16c", 0.1861, 0.2456, 0.5476], ["N", "8b", 0, 0.269, 0.3759], ["Te", "4a", 0, 0, 0.7296]], "relaxed_in": "r²SCAN", "starting_structure": "a calculated one from the Materials Project"}, "values": {"host_band_gap_eV": 3.39, "stable_charges": [1, 0], "further_charges_may_be_stable": true, "transition_levels": [{"charges": "+1/0", "above_valence_band_eV": null, "below_conduction_band_eV": null}]}, "ground_state": {"method": "r²SCAN", "program": "our DFT code", "energy_above_hull_meV_per_atom": 0, "magnetic_order": "none"}, "notes_on_the_results": {"notes": ["VASP then ran HSE06 on three of the defect's structures and on the perfect cell, with the atoms held. Those are the states that were stable in r²SCAN or might become so, and the hybrid hasn't tested any other charge. The valence-band top is the perfect cell's highest level, moved by r²SCAN's step from its k-point to the true top, and the gap of 3.4 eV is HSE06's by our DFT code. These values leave out spin–orbit coupling, which narrows the ground state's gap by 0.04 eV.", "A carrier is widely spread in the hybrid. In so small a cell its exchange with itself and the size correction then make its level too deep, so that isn't settled.", "A charge of −1 isn't counted, since its last carriers may belong to the host, and stay near the defect only in so small a cell. But it may be a real state of the defect.", "As the Fermi level rises through the gap, the defect's charge seems to go from +1 to 0, then −1. (+1/0) isn't settled, and came out 3.25 eV above the valence-band top and 0.14 eV below the conduction-band bottom. (0/−1) isn't settled, and came out 3.33 eV above the valence-band top and 0.06 eV below the conduction-band bottom.", "Counting from the valence-band top, the study from r²SCAN's energies, in the same gap, has (+1/0) at 3.21 eV.", "At a charge of +1, it has 2 Li at 2.02 to 2.08 Å and 2 N at 2.21 to 2.24 Å, and one Li atom has moved 1.0 Å away from it. At a charge of 0, with one unpaired electron and 34% of the atoms' spin on four Li and two N, it has 2 Li at 2.05 to 2.08 Å and 2 N at 2.23 Å, and one Li atom has moved 1.0 Å away from it. At a charge of −1, with two unpaired electrons, it has 7 Li at 2.38 to 2.89 Å and 2 Te at 2.60 Å, and 2 Li atoms have moved 0.9 to 1.2 Å off their sites.", "At a charge of 0 a carrier has a wide orbital, which in so small a cell gains up to 0.12 eV too much by exchange with itself, so it may be bound that much less.", "At a charge of −1 the defect has more electrons than its kind usually holds. The extra electrons may be trapped on the host's atoms beside it, and no run shows whether they would be lower if trapped far away.", "HSE06 often makes so wide a gap too narrow, by a few tenths of an eV or, in the widest, by over 2 eV, so levels may lie further from one edge or both than is given, and one just inside the true gap may be missed."], "on_the_method": {"known_error": "This sort of defect wasn't checked systematically, but donors' levels deeper than 0.1 eV were 0.3 eV from measured ones on average, and anion vacancies' 0.5 eV."}}, "run_times": {"this_property": ["Our DFT code, r²SCAN single point (22 atoms, 75 k-points): 12 s on 4 vCPUs (AMD EPYC).", "Our DFT code, HSE06 single point with band energies (22 atoms, 75 k-points, bands at 4 k-points): 1.8 min on 16 vCPUs (AMD EPYC).", "Our DFT code, r²SCAN single point with band energies (22 atoms, 75 k-points, bands at 4 k-points): 11 s on 4 vCPUs (AMD EPYC).", "Our DFT code, r²SCAN DFPT Γ-point phonons, permittivity and Born charges with their ground state (22 atoms, 75 k-points, further k-points of its own for the field's response): 39 s on 16 vCPUs (AMD EPYC).", "pydefect, finite-size charge corrections, 11 runs: 2 to 3 s each on 4 vCPUs (AMD EPYC), summing to 25 s.", "Its runs, timed or not, include those on the perfect crystal, and the semilocal search for the defect's structures."]}}